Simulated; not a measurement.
{"formula": "Li4CrOsO6", "space_group": "C2", "property": "magnetocrystalline anisotropy and orbital moments", "method": {"name": "r²SCAN with spin–orbit coupling, in the projected form, by second variation, without the spins' canting", "program": "dft", "known_error": "On insulators with first-row d³ or high-spin d⁵ ions in our tests, it missed the measured anisotropy by up to 0.35 meV per magnetic atom. On eight of those in the DFT code, second variation missed by up to 0.13 meV, which was half of that crystal's measured value, and gave the wrong sign for one with a tiny anisotropy. r²SCAN has no unique form for spins that can tilt. On 60 random magnets with small cells, in the DFT code but with older PAW data and coarser k-meshes, the spin–orbit part in its multicollinear form, which we trust less, differed from the projected form's by a median of 21%, and had the other sign for 6."}, "notes": ["With so heavy an element, second variation can be a third off a self-consistent result.", "With 4d and 5d ions we have set three insulators against measurements, whose sizes are uncertain by a factor of two or three. For SrRu₂O₆ and NaOsO₃ r²SCAN gave the measured easy axis, but a smaller size, by up to about five times, or fifteen with canting left out. For (NH₄)₂ReF₆, with rubidium standing in for its ammonium, it gave about twice the size that a powder's susceptibility suggests, and the other sign.", "The anisotropy is for 0 K, and includes the dipolar energy. We haven't tested the orbital moments against measurements.", "An element's sites are numbered as they come in the structure.", "The remaining notes are on the crystal's structure and ground state.", "With spin–orbit coupling a gap in r²SCAN+U is usually too narrow, so it needn't be nearer the real one than the gap without.", "The magnetic orders were compared without spin–orbit coupling, which is strong on Os, and can change which is lowest.", "r²SCAN+U can choose the wrong magnetic order, or give one to a crystal that really has none."], "caution": "The crystal's structure or ground state is in some doubt; see the notes after the results.", "structure": {"cell": {"a": 5.049, "b": 8.726, "c": 5.09, "beta": 109.48}, "sites": [["Li", "2a", 0, 0, 0], ["Li", "2a", 0, 0.3184, 0], ["Li", "2a", 0, 0.6633, 0], ["Li", "2b", 0, 0.16, 0.5], ["Cr", "2b", 0, 0.8272, 0.5], ["Os", "2b", 0, 0.4934, 0.5], ["O", "4c", 0.2292, 0.6591, 0.7344], ["O", "4c", 0.2459, 0.4865, 0.2694], ["O", "4c", 0.2498, 0.8356, 0.2685]], "relaxed_in": "r²SCAN+U (U = 1 eV on Cr)", "starting_structure": "a calculated one from the Open Quantum Materials Database"}, "values": {"anisotropy_constant_MJ_per_m3": 3.06, "anisotropy_energy_meV_per_magnetic_atom": 1.0, "easy_axis": "[104]", "hard_axis": "[1 0 0.09]", "direction_is_clear_of_the_known_error": true, "orbital_moments_μB": {"spins along [104]": {"Cr": -0.022, "Os": -0.078, "O1": 0.01, "O2": 0.008, "O3": 0.012}, "spins along b": {"Cr": -0.025, "Os": -0.067, "O1": 0.006, "O2": 0.019, "O3": 0.004}}}, "ground_state": {"method": "r²SCAN+U", "program": "dft", "energy_above_hull_meV_per_atom": 0, "magnetic_order": "antiferromagnetic"}, "notes_on_the_results": {"notes": ["In the calculated order, spins are opposed in all of the Cr–Os pairs at 2.91 Å. The real crystal's pattern can be another.", "Spin–orbit coupling is added to the collinear state by second variation. In r²SCAN the spin moments within atomic spheres are Cr ±2.34, Os ±1.36, O1 ±0.10, O2 ±0.11, O3 ±0.11 μB. This calculation leaves out the U, so its moments and gap differ from the ground state's. The magnetic atoms are taken to be those of Cr and Os. Without spin–orbit coupling, and on a rough k-mesh, the gap is about 1.6 eV.", "The easiest direction is [104]. Spins along b cost 1.01 meV per magnetic atom more, and along [1 0 0.09], the hardest, 1.33. The barrier between the first two is K = 3.06 MJ/m³.", "In meV per magnetic atom, the energy along b less that along [104] is made of +0.99 from spin–orbit coupling in second variation and +0.02 from the dipolar fields between the atoms (without a sample's shape). Half the change in each element's spin–orbit energy is Li +0.00, Cr +0.02, Os +0.93, O +0.01. That splits what two elements cause together equally between them, and would add up to the first part if second order were exact.", "Orbital moments are means over a site's atoms, projected on orthogonalised (Löwdin) atomic orbitals, in second variation, and positive where parallel to the atom's spin.", "The dipolar part is summed over the spin density of the run without spin–orbit coupling. It leaves out each atom's field on itself, taking an atom to be all the points that lie nearest to it.", "In its projected form, r²SCAN sees the spin density only along the direction that is being tested, so a tilt of the spins away from that direction has no exchange field. Symmetry lets the spins cant when they lie along some of these directions. The projected form leaves out the energy of that canting, which can exceed the whole anisotropy, and reverse its sign. Second variation in the multicollinear form, which includes canting but can also give an ion a false anisotropy, above all one of spin ½, would make the whole energy along b less that along [104] +1.26 meV per magnetic atom, in place of +1.01.", "The finest k-mesh has 400 points, with a smearing of 0.05 eV. The directions are compared by their free energies at that smearing. The PAW data and the cutoff, of 594 eV, are the defaults of the DFT code.", "The remaining notes are on the crystal's structure and ground state.", "The crystal has moments on Os, which has no U, and in our tests on such compounds the gap in r²SCAN+U was typically a third of HSE06's."]}, "run_times": {"this_property": ["r²SCAN single point (24 atoms, 50 k-points, spin-polarised): 72 s on 4 vCPUs (Intel Xeon).", "NumPy and SciPy, dipolar sum over the spin density: 31 s on 4 vCPUs (Intel Xeon).", "r²SCAN single point with force-theorem magnetic anisotropy, continued from the converged state, 3 runs (24 atoms, 50 k-points, spin-polarised): from 2.5 min to 12 min (400-point k-mesh for the non-self-consistent bands) on 4 vCPUs (Intel Xeon), summing to 24 min.", "Together these used 1.7 vCPU-hours."]}}